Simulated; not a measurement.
{"formula": "Hf4AgIn", "space_group": "Cmmm", "property": "optical response and colour of a metal", "method": {"name": "r²SCAN", "program": "dft", "known_error": "In our tests on 21 metals, its reflectance near 633 nm missed the measured one by 4 percentage points in the median, but by 19 to 28 in copper, TiN and AuAl₂, and in an earlier test by 38 in VN."}, "notes": ["The spectrum is that of independent particles, without local fields or spin–orbit coupling. The free electrons' damping isn't calculated, but taken as 0.1 eV. The transitions between bands are smeared by 0.1 eV, and their lifetimes, which would smooth peaks and dips, are left out.", "A reflectance is a flat surface's at normal incidence, and the colour is that of its mirror reflection in daylight. They and ε are means over polarisations. The film is free-standing and has that mean ε, and the sunlight is AM1.5G. The sphere is far smaller than the wavelength, and a value for a range is a mean over photon energy. The dip is the lowest clear local minimum from 390 to 750 nm, and its place is only rough.", "The lowest plasmon is taken as the first energy at which ε₁ rises through zero with an ε₂ under 2, or under 5 if that zero is sharp. The strongest peak of energy loss can lie far higher. Over 8 eV ε₁ often grazes zero, so the plasmon can be many eV wide, and another zero could have counted. Its energy hasn't been tested against measurement."], "structure": {"cell": {"a": 4.342, "b": 13.483, "c": 4.339}, "sites": [["Hf", "4i", 0, 0.3298, 0], ["Hf", "4j", 0, 0.1691, 0.5], ["Ag", "2a", 0, 0, 0], ["In", "2c", 0.5, 0, 0.5]], "relaxed_in": "r²SCAN", "starting_structure": "a calculated one from the Alexandria database"}, "values": {"unscreened_plasma_energy_of_free_electrons_eV": 3.48, "least_unscreened_plasma_energy_over_polarisations_eV": 3.0, "polarisation_of_plasmon_and_onset": "along a", "lowest_plasmon_eV": 13.62, "interband_onset_eV": null, "reflectance_percent": {"450 nm": 51, "550 nm": 51, "633 nm": 55, "650 nm": 55}, "permittivity_at_633_nm": {"ε1": 0.02, "ε2": 24}, "dip_in_reflectance": {"wavelength_nm": 520, "reflectance_percent": 49}, "interband_ε2": {"0.5 eV": 48, "0.75 eV": 42, "1 eV": 31, "1.25 eV": 26, "1.5 eV": 26, "2 eV": 23, "3 eV": 18, "5 eV": 9.4}, "colour_CIELAB": {"L*": 77, "a*": 4, "b*": 0, "C*": 4}, "sunlight_absorbed_by_an_opaque_piece_percent": 43, "daylight_through_a_10_nm_film_percent": 25, "width_of_hyperbolic_range_eV": 0.0, "absorption_of_a_small_sphere_in_water_um2_per_um3": {"400 to 700 nm": 13, "700 to 1350 nm": 5.1}, "mean_interband_ε2_from_800_to_2500_nm": 34}, "ground_state": {"method": "r²SCAN", "program": "dft", "energy_above_hull_meV_per_atom": 26, "magnetic_order": "none"}, "notes_on_the_results": {"notes": ["The free electrons' plasma energy is 3.48 eV (3.7 along a, 3.0 along b and 3.7 along c). The plasmon is given for light polarised along a, where the crystal conducts best. That polarisation's ε₁ first rises through zero at 1.39 eV, but with an ε₂ of 25 that is too damped to count as a plasmon. The lowest zero that is sharp, or has little loss, is the plasmon at 13.62 eV.", "For light polarised along a, the ε₂ of the transitions between bands is already over 1 at 0.3 eV, the lowest energy that is looked at, so no onset is given. A clear window, in which it stays under 1 just above the plasmon, is looked for only where the plasmon lies under 5 eV.", "At 633 nm, by axis, ε is 1.3 + 16i along a, −1.1 + 39i along b and −0.15 + 16i along c. Depending on the polarisation, it reflects 49% along a, 64% along b and 50% along c, a contrast of 16 points by the unrounded values.", "Between 0.5 and 5 eV, a small sphere of it in water absorbs with its most prominent peak at 3.60 eV, where its cross-section for each volume is 42 μm² per μm³ and ε is −2.1 + 5.0i for the polarisation that absorbs most. By 5 eV that cross-section has risen further, to 53. The sphere's plasmon needs ε₁ near −3.5 and a small ε₂.", "From 1.47 eV to 3.18 eV, ε₁ is negative for one polarisation and positive for another, and that is the widest of several such stretches. But to count as hyperbolic it has to be larger in size than ε₂ in both, and no such range is 0.05 eV wide. Within that stretch it comes nearest at 2.31 eV, where ε is 4.4 + 16i along a, −5.4 + 17i along b and 4.6 + 15i along c.", "The remaining notes are on the crystal's structure and ground state.", "Started from a learned potential's guess instead, DFT relaxes the crystal into another form, with space group Cmmm and 21.39 Å³ per atom, which is 14 meV per atom lower.", "Another structure of this formula, one from Alexandria in space group Cmmm too, with much the same sites, lies 14 meV per atom below the crystal."]}, "run_times": {"this_property": ["r²SCAN single point with independent-particle optics (6 atoms, 480 k-points, 240-point k-mesh for the optics, 127 bands, k·p interpolation between the k-points): 86 s on 4 vCPUs (AMD EPYC)."]}}